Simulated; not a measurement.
{"formula": "Y5GeBi4", "space_group": "I4/m", "property": "orbital make-up of the electronic states", "method": {"name": "r²SCAN+rVV10, with Löwdin's projections of the states", "program": "our DFT code", "known_error": "In our tests on 61 crystals, our DFT code and VASP agreed within 0.05 eV on a centre and 1 point on a share nine times in ten, but another choice of orbitals often changes a share by 10 to 60% of itself, and typically moves a centre by 0.1 eV, or by 0.3 for an early metal's d and 0.7 for a metal's p."}, "notes": ["Our DFT code projects the states on free atoms' orbitals, made orthogonal by Löwdin's method, and our own script averages over energy, so counts and shares are approximate.", "A shell's centre is the mean energy of the middle 80% of its filled states, over all its element's atoms, and its marks are the means around their 10% and 90% points. Its count includes its share of the bonds, so a formally empty shell has one too.", "Energies are from the Fermi level, and states are counted down to −17 eV. A shell may have gaps between its marks, so its centre is a mean and needn't be a level. Weight in a distant band can pull a mark far out, and the centre too.", "Densities of states are of both spins, and are converged to about 5%, except beside narrow peaks and in dips. Those at the Fermi level are averaged over about 0.1 eV, so beside a steep edge they take in its tail.", "The rest of the states lies in shells that aren't named, such as most elements' outer s, or in no orbital, as between the atoms. Most metals' empty p shells aren't projected on, so their neighbours' counts and shares take in part of that weight.", "The d shell of Y is wide enough to take in part of the neighbours' states, so its weight in the filled states and at the Fermi level can be too high.", "These states are calculated without spin–orbit coupling, which would split Bi 6p."], "values": {"filled_shells": {"Y 4d": {"electrons_per_atom": 1.9, "centre_eV": null, "lower_mark_eV": null, "upper_mark_eV": -0.5}, "Ge 4s": {"electrons_per_atom": 1.4, "centre_eV": -7.45, "lower_mark_eV": -7.5, "upper_mark_eV": -6.6}, "Ge 4p": {"electrons_per_atom": 3.3, "centre_eV": -1.03, "lower_mark_eV": -2.7, "upper_mark_eV": -0.3}, "Bi 6s": {"electrons_per_atom": 1.6, "centre_eV": -10.36, "lower_mark_eV": -10.8, "upper_mark_eV": -9.8}, "Bi 6p": {"electrons_per_atom": 3.8, "centre_eV": -1.81, "lower_mark_eV": -3.1, "upper_mark_eV": -0.6}}, "states_at_the_fermi_level_per_eV_per_atom": 0.26, "mean_states_per_eV_per_atom_in_ranges_from_the_fermi_level": {"−1.5 to 0 eV": 1.01, "−0.3 to 0 eV": 0.45, "0 to 0.3 eV": 0.18, "0 to 1.5 eV": 0.18}, "shares_at_the_fermi_level_percent": {"Bi 6p": 42, "Y 4d": 36, "Ge 4p": 19, "the rest": 2}, "states_at_the_fermi_level_per_eV_per_atom_of_its_element": {"Y 4d": 0.19, "Ge 4s": 0.002, "Ge 4p": 0.49, "Bi 6s": 0.002, "Bi 6p": 0.28}}, "structure": {"cell": {"a": 9.81, "c": 6.216}, "sites": [["Y", "2a", 0, 0, 0], ["Y", "8h", 0.2167, 0.4027, 0], ["Ge", "2b", 0, 0, 0.5], ["Bi", "8h", 0.0936, 0.6966, 0]], "relaxed_in": "r²SCAN+rVV10", "starting_structure": "a calculated one from the Alexandria database"}, "ground_state": {"method": "r²SCAN+rVV10", "program": "our DFT code", "energy_above_hull_meV_per_atom": 51, "magnetic_order": "none"}, "notes_on_the_results": {"notes": ["Part of Y 4d lies far down, among the s bands, which pull its lower mark down to −7.3 eV, and can pull its centre too, which comes out at −1.76 eV, so neither is given as a value.", "Within 1.5 eV of the Fermi level the density of states, per eV and atom and averaged over about 0.1 eV, is highest (1.49) at −1.10 eV. It stays above half of that from −1.83 to −0.38 eV, which reaches beyond those 1.5 eV. Within 1.5 eV of the Fermi level it is lowest (0.12) at +0.45 eV."]}, "run_times": {"this_property": ["Our DFT code, r²SCAN+rVV10 single point with density of states (10 atoms, 7×7×7 k-mesh, 13×13×13 k-mesh for the density of states): 48 s on 16 vCPUs (AMD EPYC)."]}}